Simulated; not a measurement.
{"formula": "Rb3Nb2AsSe11", "space_group": "Cc", "property": "relaxed structure and ground state", "method": {"name": "LDA", "program": "dft", "in_general": "The crystal is relaxed with density functional theory in a plane-wave PAW code, using LDA, the local density approximation, with spin. DFT starts from a learned potential's guess (PET-MAD or PET-OMat) where that lies near the starting structure, and from the starting structure too where the guess goes far. A few collinear magnetic orders are tried wherever a moment survives, and the relaxation keeps the starting symmetry unless such an order lowers it. All this is at 0 K, for perfectly ordered crystals, without zero-point energy, spin–orbit coupling, a Hubbard U or long-range dispersion forces.", "caveats": ["Its PAW files were made for PBE, and in tests two programs' LDA formation energies typically differed by 0.01 eV per atom, and by 0.02 in oxides."]}, "structure": {"cell": {"a": 14.704, "b": 12.927, "c": 9.727, "beta": 99.5}, "sites": [["Rb", "4a", 0, 0.0705, 0], ["Rb", "4a", 0.1073, 0.4208, 0.7591], ["Rb", "4a", 0.2474, 0.0732, 0.6647], ["Nb", "4a", 0.1995, 0.2293, 0.2728], ["Nb", "4a", 0.3789, 0.3016, 0.0823], ["As", "4a", 0.4639, 0.1655, 0.8093], ["Se", "4a", 0.0351, 0.1664, 0.6658], ["Se", "4a", 0.0835, 0.3149, 0.0809], ["Se", "4a", 0.1159, 0.3423, 0.4352], ["Se", "4a", 0.1263, 0.0784, 0.3324], ["Se", "4a", 0.2027, 0.2093, 0.0077], ["Se", "4a", 0.2913, 0.4718, 0.0264], ["Se", "4a", 0.3031, 0.4086, 0.2562], ["Se", "4a", 0.3316, 0.2523, 0.4835], ["Se", "4a", 0.3694, 0.1618, 0.2866], ["Se", "4a", 0.3935, 0.3308, 0.8208], ["Se", "4a", 0.3844, 0.1051, -0.0002]], "relaxed_in": "LDA", "starting_structure": "a measured one from the Crystallography Open Database", "before_relaxation": {"space_group": "Cc", "cell": {"a": 15.111, "b": 13.242, "c": 10.041, "beta": 99.77}, "sites": [["Rb", "4a", 0, 0.0679, 0], ["Rb", "4a", 0.1149, 0.4234, 0.7541], ["Rb", "4a", 0.2502, 0.0785, 0.6734], ["Nb", "4a", 0.2013, 0.2259, 0.2726], ["Nb", "4a", 0.3851, 0.2929, 0.0881], ["As", "4a", 0.4683, 0.157, 0.822], ["Se", "4a", 0.0344, 0.1689, 0.6731], ["Se", "4a", 0.0906, 0.3072, 0.0764], ["Se", "4a", 0.1208, 0.3407, 0.4305], ["Se", "4a", 0.131, 0.0796, 0.3308], ["Se", "4a", 0.2054, 0.2043, 0.0143], ["Se", "4a", 0.2986, 0.4602, 0.025], ["Se", "4a", 0.3064, 0.4039, 0.2467], ["Se", "4a", 0.3319, 0.2492, 0.4788], ["Se", "4a", 0.3697, 0.1599, 0.2932], ["Se", "4a", 0.3976, 0.3171, 0.8299], ["Se", "4a", 0.4001, 0.0993, 0.0108]]}}, "values": {"volume_Å3_per_atom": 26.82, "density_g_per_cm3": 5.05, "formation_energy_eV_per_atom": -0.734, "band_gap_eV": 1.05, "least_direct_gap_eV": 1.16, "magnetic_order": "none"}, "measured": ["Measured at an unlisted temperature: a = 15.111 Å, b = 13.242 Å, c = 10.041 Å and β = 99.77° (Do and Kanatzidis, Journal of Alloys and Compounds 381, 41, 2004; COD 1536471). The relaxed volume is 7.9% smaller. In the measured cell, the relaxed fractional coordinates put every atom within 0.20 Å of its measured place. One Se atom's nearest Se in the measured crystal lies at 2.37 Å, and in the relaxed one those two lie 2.42 Å apart. Either the calculation or the measurement may be at fault, since published coordinates are often much less sure than the cell."], "notes_on_the_results": {"notes": ["Relaxed Rb₃Nb₂AsSe₁₁: space group Cc, 34 atoms in the primitive cell, 26.82 Å³ per atom, 5.05 g/cm³", "Neighbours: Rb1 has 11 Se at 3.29 to 3.93 Å [1 more Se at 4.32 Å]. Rb2 has 10 Se at 3.33 to 3.82 Å and 1 As at 3.88 Å [1 more Se at 4.05 Å]. Rb3 has 9 Se at 3.26 to 3.97 Å and 1 As at 3.47 Å [1 more Se at 4.12 Å]. Nb1 has 7 Se at 2.35 to 2.79 Å [distorted NbSe₇ pentagonal bipyramid]. Nb2 has 7 Se at 2.34 to 2.84 Å [distorted NbSe₇ pentagonal bipyramid]. As has 3 Se (1 at 2.37, 1 at 2.39 and 1 at 2.47 Å) and 2 Rb at 3.47 and 3.88 Å. Se1 and Se4 have 1 Nb at 2.34 to 2.35 Å and 4 Rb at 3.26 to 3.59 Å. Se2 has 1 Se at 2.42 Å, 1 Nb at 2.56 Å (Se–Se–Nb 63°) and 3 Rb (1 at 3.43, 1 at 3.49 and 1 at 3.82 Å). Se3 has 1 As at 2.37 Å, 1 Nb at 2.60 Å (As–Se–Nb 99°) and 2 Rb at 3.33 and 3.50 Å. Se5 has 1 Se at 2.42 Å, 2 Nb at 2.60 and 2.84 Å and 4 Rb at 3.47 to 3.97 Å. Se6 and Se8 have 1 Se at 2.36 to 2.39 Å, 1 Nb at 2.56 to 2.60 Å (Se–Se–Nb 63°) and 2 Rb at 3.27 to 3.49 Å. Se7 has 1 Se at 2.36 Å, 2 Nb at 2.58 and 2.79 Å and 2 Rb at 3.44 and 3.63 Å. Se9 has 2 Se at 2.39 and 2.93 Å, 2 Nb at 2.63 and 2.71 Å and 2 Rb at 3.63 and 3.71 Å. Se10 has 1 As at 2.39 Å, 1 Nb at 2.61 Å (As–Se–Nb 91°) and 2 Rb at 3.77 and 3.93 Å. Se11 has 1 As at 2.47 Å, 1 Nb at 2.67 Å, 2 Se at 2.93 and 3.00 Å and 3 Rb (1 at 3.56, 1 at 3.61 and 1 at 3.81 Å). The shortest Nb–Nb distance is 3.59 Å.", "Formation energy: −0.734 eV per atom, from bcc Rb (space group Im-3m), bcc Nb (space group Im-3m), grey As (space group R-3m) and trigonal Se (space group P3_121).", "Magnetism: no moments survive from a start with parallel spins.", "Band gap (LDA): 1.05 eV, indirect, from Γ to a point near k = (0.87, 0.07, −0.53). The least direct gap is 1.16 eV, at a point near k = (0.75, 0, −0.57). Here k is in the reciprocal axes of the conventional cell."]}, "run_times": {"this_calculation": ["The learned potential PET-MAD, first guess at the structure, which DFT may not use (34 atoms): 11 s on 4 vCPUs (AMD EPYC).", "LDA single point, 2 runs (34 atoms): 15 s (12 k-points, spin-polarised) and 30 s (48 k-points) on 16 vCPUs.", "LDA relaxation (34 atoms, 12 k-points, 10 steps): 49 s on 16 vCPUs (Intel Xeon).", "LDA single point with band energies, 3 runs (34 atoms, 12 k-points): from 33 s (bands at 30 k-points) to 47 s (bands at 59 k-points) on 16 vCPUs, summing to 2.0 min.", "Together these used 57 vCPU-minutes."]}}